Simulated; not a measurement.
{"formula": "MnPdAsO6", "space_group": "C2/c", "property": "magnetic ground state among collinear orders", "method": {"name": "r²SCAN+U (U = 1.7 eV on Mn)", "program": "dft", "known_error": "On oxides and halides with a U in our tests, it told rightly whether a magnet has a net moment or is an antiferromagnet in 158 of 184, missed measured ordered moments by 0.3 μB on average, and gave an order to 10 of 11 that really have none. Its competing phases and elements may have used one too. Put on one zero, their energies agreed within 0.13 meV per atom in nine of ten, but about one magnetic run in fifty ended in another state."}, "notes": ["The moments are spins alone, and a site's is that within a sphere whose radius is about 0.4 of its atom's shortest bond.", "In our tests on oxides, the gap in r²SCAN with a U missed measured ones by 0.5 eV on average, and was about as often too wide as too narrow.", "With a U, an order of the d orbitals can distort a crystal far more than it really does."], "caution": "Some of these results are doubtful; see the notes after them.", "values": {"magnetic_order": "ferromagnetic", "kind_of_order_is_decided_in_this_method": true, "net_moment_μB_per_formula_unit": 4.0, "magnetisation_T": 0.51, "site_moments_μB": {"Mn": 3.45, "Pd": 0.03}, "list_of_orders_from_another_structure_or_filling": [{"order": "parallel spins", "energy_meV_per_magnetic_atom": 0}, {"order": "spins opposed in all of the Mn–Mn pairs at 4.36 Å, all at 4.85 Å and half at 4.95 Å", "energy_meV_per_magnetic_atom": 7.0}, {"order": "spins opposed in none of the Mn–Mn pairs at 4.36 Å, none at 4.85 Å and all at 4.95 Å", "energy_meV_per_magnetic_atom": 10.5}, {"order": "spins opposed in none of the Mn–Mn pairs at 4.36 Å, all at 4.85 Å and half at 4.95 Å", "energy_meV_per_magnetic_atom": 10.7}]}, "structure": {"cell": {"a": 4.851, "b": 8.623, "c": 8.713, "beta": 92.65}, "sites": [["Mn", "4a", 0, 0, 0], ["Pd", "4e", 0, 0.3437, 0.25], ["As", "4e", 0, 0.6777, 0.25], ["O", "8f", 0.1606, 0.4809, 0.871], ["O", "8f", 0.165, 0.1705, 0.8709], ["O", "8f", 0.2004, 0.179, 0.3646]], "relaxed_in": "r²SCAN+U (U = 1.7 eV on Mn)", "starting_structure": "a calculated one from the Alexandria database"}, "ground_state": {"method": "r²SCAN+U", "program": "dft", "energy_above_hull_meV_per_atom": 46}, "notes_on_the_results": {"notes": ["By their coarse meshes of k-points, the list's energies can be several meV off.", "The runs in the list of orders had another structure, spin state or filling of the orbitals than the ground state, so their energies don't measure the coupling of its spins.", "In a separate calculation of its elastic constants at 0 K, a strain lowered the structure's energy, so it came out mechanically unstable. These values are for it undistorted.", "The crystal's relaxation began in space group P-31c with 18 atoms in the primitive cell, and didn't keep that symmetry.", "This is the lowest state found from 23 collinear starts. The list's distances and energies, per Mn, are from rougher runs with fewer k-points, on one structure close to the final one. With the two compared states relaxed and with the full k-points, the best other state lies 5.4 meV per Mn higher. The list leaves out further states, from +15.3 up.", "The starting structure's symmetry leaves electrons in a partly filled degenerate level, so strains that split it were tried too, and led to this state.", "Parallel spins gain 122 meV per Mn on leaving the crystal's symmetry, under which the electrons share a degenerate level's orbitals equally. That comes from filling some of those orbitals rather than others, together with the distortion, and mostly from the filling if the atoms hardly move.", "The electrons with a U may settle in several states, and this is the lowest that a search found in this cell. The orbitals with a U have less symmetry than the starting structure, and the atoms were free to follow."]}}